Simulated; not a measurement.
{"series": "Core levels of the products of the adsorption of HBr on hydroxylated (0001) faces of semiconductors", "what_changes": "the compound", "about": "These values are gathered from the members' own records, and the series may have further members that aren't given here. A pair of members is compared in the methods that have both. The methods disagree on it if two put it in opposite orders, each by more than any stated margin, and it's otherwise too close to tell if one is within that margin. Signs are counted likewise. A percentage is null where the mean size is within the margin. Agreement between methods doesn't show that they're right.", "quantities": [{"quantity": "Br 3d5/2 binding energy from the clean face's vacuum level, in eV", "methods_and_checks": ["Plane-wave PAW DFT in VASP 6.6.1, as the difference of total energies with and without a core hole, corrected on a surface for the hole's periodic images. Each functional takes the same structure, which r²SCAN+rVV10 in our DFT code relaxed, mostly from a learned potential's proposal. Each element's binding energies are tied to one measured line, so the functionals' agreement on their size shows little, and it's their changes between members that test them. The runs have a frozen core, and on our test molecules r²SCAN's 2p shifts of Al, Si, P and S were on average 6 to 7% larger than all-electron PySCF's, by up to 0.6 eV, and some metals' were off by as large a share or more. A small shift whose initial- and final-state parts nearly cancel can be off by a larger one. A member with unlike atoms of an element gives the sort that its note names. Unless the quantity names an element, that atom can be of another element from one member to the next, as the one that binds comes first. Outside metals each face has its own zero, its vacuum level, so a change of binding energy between faces includes that of their potentials, and spectra wouldn't show it as it stands. Members can differ in their site and coverage, and their own records have the known errors."], "members": [{"member": "AlN(0001), with OH on three in four of the top Al atoms and H₂O on the rest", "note": "3d5/2 of Br (which has no bond to the surface); its own record has a doubt; its sort is unchecked against measurements", "r²SCAN": 72.73, "HSE06": 72.68, "PBEsol": 72.84}, {"member": "hydroxylated wurtzite ZnO(0001), with 5.6 bridging OH per nm²", "note": "3d5/2 of Br, bonded to 2 Zn of the surface; its own record has a doubt; its sort is unchecked against measurements", "r²SCAN": 72.31, "HSE06": 72.3, "PBEsol": 72.35}], "agreement": {"margin": 0.1, "all methods": {"on_each_member's_sign": {"agree": 2, "disagree": 0}, "on_each_pair's_order": {"agree": 1, "disagree": 0}}, "HSE06 against r²SCAN": {"on_each_member's_sign": {"agree": 2, "disagree": 0}, "on_each_pair's_order": {"agree": 1, "disagree": 0}, "mean_difference": -0.03, "mean_absolute_difference_as_percent_of_the_mean_size": 0.0, "mean_absolute_difference_in_changes_between_members_as_percent_of_their_mean_size": 9.5}, "PBEsol against r²SCAN": {"on_each_member's_sign": {"agree": 2, "disagree": 0}, "on_each_pair's_order": {"agree": 1, "disagree": 0}, "mean_difference": 0.075, "mean_absolute_difference_as_percent_of_the_mean_size": 0.1, "mean_absolute_difference_in_changes_between_members_as_percent_of_their_mean_size": 16.7}}}, {"quantity": "shift from free HBr's Br bonded to H, in eV", "methods_and_checks": ["Plane-wave PAW DFT in VASP 6.6.1, as the difference of total energies with and without a core hole, corrected on a surface for the hole's periodic images. Each functional takes the same structure, which r²SCAN+rVV10 in our DFT code relaxed, mostly from a learned potential's proposal. Each element's binding energies are tied to one measured line, so the functionals' agreement on their size shows little, and it's their changes between members that test them. The runs have a frozen core, and on our test molecules r²SCAN's 2p shifts of Al, Si, P and S were on average 6 to 7% larger than all-electron PySCF's, by up to 0.6 eV, and some metals' were off by as large a share or more. A small shift whose initial- and final-state parts nearly cancel can be off by a larger one. A member with unlike atoms of an element gives the sort that its note names. Unless the quantity names an element, that atom can be of another element from one member to the next, as the one that binds comes first. Outside metals each face has its own zero, its vacuum level, so a change of binding energy between faces includes that of their potentials, and spectra wouldn't show it as it stands. Members can differ in their site and coverage, and their own records have the known errors."], "members": [{"member": "AlN(0001), with OH on three in four of the top Al atoms and H₂O on the rest", "note": "3d5/2 of Br (which has no bond to the surface); counted from free HBr's Br bonded to H; its own record has a doubt; its sort is unchecked against measurements", "r²SCAN": -4.63, "HSE06": -4.68, "PBEsol": -4.53}, {"member": "hydroxylated wurtzite ZnO(0001), with 5.6 bridging OH per nm²", "note": "3d5/2 of Br, bonded to 2 Zn of the surface; counted from free HBr's Br bonded to H; its own record has a doubt; its sort is unchecked against measurements", "r²SCAN": -5.05, "HSE06": -5.06, "PBEsol": -5.01}], "agreement": {"margin": 0.1, "all methods": {"on_each_member's_sign": {"agree": 2, "disagree": 0}, "on_each_pair's_order": {"agree": 1, "disagree": 0}}, "HSE06 against r²SCAN": {"on_each_member's_sign": {"agree": 2, "disagree": 0}, "on_each_pair's_order": {"agree": 1, "disagree": 0}, "mean_difference": -0.03, "mean_absolute_difference_as_percent_of_the_mean_size": 0.6, "mean_absolute_difference_in_changes_between_members_as_percent_of_their_mean_size": 9.5}, "PBEsol against r²SCAN": {"on_each_member's_sign": {"agree": 2, "disagree": 0}, "on_each_pair's_order": {"agree": 1, "disagree": 0}, "mean_difference": 0.07, "mean_absolute_difference_as_percent_of_the_mean_size": 1.4, "mean_absolute_difference_in_changes_between_members_as_percent_of_their_mean_size": 14.3}}}]}